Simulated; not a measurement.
{"formula": "C2H8NO5P", "space_group": "P2_1/c", "property": "effective masses", "method": {"name": "r²SCAN+rVV10 without spin–orbit coupling or phonons, as the bare bands' conductivity masses, averaged over each edge's carriers at 300 K", "program": "The DFT code and BoltzTraP2 26.3.1"}, "notes": ["A carrier's mass is the harmonic mean over directions.", "The distance to the next band is the least at one k-point, among the states within 0.1 eV of the edge.", "Values are capped at 50 mₑ. A heavier mass is only rough, and the interpolation's noise can make it far too light.", "Coordinates of k are in the reciprocal axes of the conventional cell.", "The remaining notes are on the crystal's structure and ground state.", "In a crystal of molecules, the gap in r²SCAN+rVV10 was typically 35 to 45% narrower than by G₀W₀ in our tests."], "values": {"electron_mass_mₑ": 7.3, "electron_masses_by_direction_mₑ": {"along b": 5.2, "at 22° from [101]": 6.8, "at 9° from [10−1]": 14}, "electron_density_of_states_mass_mₑ": 6.8, "effective_density_of_conduction_states_at_300_K_per_cm3": 4.4e+20, "conduction_bottom_at": "zone-boundary point k = (0.5, 0, 0)", "distance_to_the_next_conduction_band_eV": 0.0, "hole_mass_mₑ": 11, "hole_masses_by_direction_mₑ": {"along b": 4.6, "along [101]": 21, "at 12° from [10−1]": "over 50"}, "hole_density_of_states_mass_mₑ": 17, "effective_density_of_valence_states_at_300_K_per_cm3": 1.7e+21, "valence_top_at": "near k = (0.2, 0, 0.4)", "distance_to_the_next_valence_band_eV": 0.0}, "structure": {"cell": {"a": 7.041, "b": 9.86, "c": 8.816, "beta": 100.4}, "sites": [["C", "4e", 0.1562, 0.1747, 0.4746], ["C", "4e", 0.1802, 0.1854, 0.0413], ["H", "4e", 0.0318, 0.5592, 0.1534], ["H", "4e", 0.0485, 0.1514, 0.0783], ["H", "4e", 0.1793, 0.6491, 0.7697], ["H", "4e", 0.2885, 0.7422, 0.4042], ["H", "4e", 0.3005, 0.1837, 0.1386], ["H", "4e", 0.3006, 0.5854, 0.93], ["H", "4e", 0.4242, 0.6583, 0.8092], ["H", "4e", 0.4587, 0.5969, 0.5823], ["P", "4e", 0.2293, 0.0645, 0.8976], ["O", "4e", 0.0228, 0.6484, 0.0942], ["O", "4e", 0.0644, 0.0655, 0.7631], ["O", "4e", 0.273, 0.5714, 0.4773], ["O", "4e", 0.2914, 0.0962, 0.4786], ["O", "4e", 0.4164, 0.1199, 0.8424], ["N", "4e", 0.2997, 0.6645, 0.8535]], "relaxed_in": "r²SCAN+rVV10", "starting_structure": "a measured one from the Crystallography Open Database"}, "ground_state": {"method": "r²SCAN+rVV10", "program": "dft", "energy_above_hull_meV_per_atom": 91, "magnetic_order": "none"}, "notes_on_the_results": {"notes": ["The valence band comes within 0.02 eV of its top at the zone-boundary point k = (0.5, 0, 0) too.", "Holes, whose edge lies at a point near k = (0.2, 0, 0.4): 4.64 mₑ along b, 20.9 along [101] and 310 at 12° from [10−1], with a harmonic mean of 11.3. Their band comes within 0.02 eV of that edge at the zone-boundary point k = (0.5, 0, 0), where the gap counts as direct. Their density-of-states mass, with all bands and valleys, is 16.8 mₑ. At the edge's own wavevector, the next band lies 0.01 eV lower. Among the states within 0.1 eV of the edge, that vertical distance falls to zero.", "The remaining notes are on the crystal's structure and ground state.", "Its volume ends 6% smaller than in the measured structure from which it began. The calculation leaves out thermal and zero-point expansion."], "on_the_method": {"known_error": "We have no test on crystals of molecules or on bands as narrow as its electrons' and holes', whose masses depend strongly on the functional, and whose real carriers often hop as small polarons."}}, "run_times": {"this_property": ["r²SCAN+rVV10 single point with band energies, 6 runs (68 atoms, 20 k-points): from 6 s (bands at 2 k-points) to 1.8 min (bands at 320 k-points) on 16 vCPUs, summing to 3.9 min.", "BoltzTraP2, band interpolation and Boltzmann transport (68 atoms, 11 bands, 341 irreducible k-points): 4 s on 4 vCPUs (AMD EPYC).", "Together these used 62 vCPU-minutes."]}}